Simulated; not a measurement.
{"formula": "C16H14CaO8", "space_group": "C2/c", "property": "Bader charges", "method": {"name": "r²SCAN+rVV10, with Bader's analysis of the density", "program": "our DFT code", "known_error": "In our tests on over 100 crystals, our DFT code's and VASP's mean charges of an element differed by 0.01 e in the median, and by about 0.3 e at most, in perchlorates, where our DFT code's match a calculation with all the electrons."}, "notes": ["Sites are numbered by element in the order of the structure's list, and are given only where an element's atoms differ by 0.05 e or more.", "A Bader charge is not an oxidation state: in a salt it's usually smaller, and in an alloy it also counts how the atoms share the space.", "Our own script averages the atoms' charges, and gives any maximum of the density on a bond between two like atoms of a non-metal or metalloid to those atoms.", "The remaining notes are on the crystal's structure and ground state.", "The gap in r²SCAN+rVV10 is typically 20 to 30% too narrow, by our tests."], "values": {"mean_charges_e": {"Ca": 1.67, "H": 0.24, "C": 0.32, "O": -1.27}, "charges_of_unlike_sites_e": {"H1": 0.11, "H2": 0.06, "H3": 0.64, "H4": 0.64, "H5": 0.09, "H6": 0.08, "H7": 0.08, "C1": -0.03, "C2": 1.74, "C3": -0.03, "C4": -0.04, "C5": -0.02, "C6": -0.04, "C7": -0.04, "C8": 1.0, "O1": -1.3, "O2": -1.28, "O3": -1.28, "O4": -1.2}, "mean_basin_volumes_Å3": {"Ca": 11.7, "H": 5.2, "C": 9.8, "O": 17.6}}, "structure": {"cell": {"a": 18.269, "b": 11.159, "c": 7.776, "beta": 95.66}, "sites": [["Ca", "4e", 0, 0.0509, 0.25], ["H", "8f", 0.0284, 0.3232, 0.0685], ["H", "8f", 0.074, 0.469, 0.6236], ["H", "8f", 0.0866, 0.1716, 0.5242], ["H", "8f", 0.1273, 0.2127, 0.3661], ["H", "8f", 0.1915, 0.4044, 0.5168], ["H", "8f", 0.2137, 0.1344, 0.7644], ["H", "8f", 0.2368, 0.0487, 0.1425], ["C", "8f", 0.0791, 0.353, 0.0206], ["C", "8f", 0.0855, 0.1525, 0.8835], ["C", "8f", 0.1049, 0.469, 0.0513], ["C", "8f", 0.1177, 0.2738, 0.9243], ["C", "8f", 0.1709, 0.5058, 0.992], ["C", "8f", 0.184, 0.3109, 0.863], ["C", "8f", 0.2106, 0.4264, 0.9008], ["C", "8f", 0.229, 0.2298, 0.7679], ["O", "8f", 0.0569, 0.0958, 0.9991], ["O", "8f", 0.0793, 0.1926, 0.4011], ["O", "8f", 0.0868, 0.1122, 0.7318], ["O", "8f", 0.2186, 0.2352, 0.3039]], "relaxed_in": "r²SCAN+rVV10", "starting_structure": "a measured one from the Crystallography Open Database"}, "ground_state": {"method": "r²SCAN+rVV10", "program": "our DFT code", "energy_above_hull_meV_per_atom": 184, "magnetic_order": "none"}, "notes_on_the_results": {"notes": ["The basins leave out 3% of the cell, where the density is under 0.001 electrons per bohr³.", "The remaining notes are on the crystal's structure and ground state.", "Its volume ends 6% smaller than in the measured structure from which it began. The calculation leaves out thermal and zero-point expansion."]}, "run_times": {"this_property": ["Our DFT code, r²SCAN+rVV10 single point with Bader charges (78 atoms, 50 k-points): 37 s on 16 vCPUs (AMD EPYC)."]}}